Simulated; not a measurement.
{"formula": "CaHf2Pd9", "space_group": "P4/mmm", "property": "relaxed structure and formation energy", "method": {"name": "r²SCAN", "program": "dft", "known_error": "On alloys and other crystals with few anions or none in our tests, it missed measured formation enthalpies by 0.05 eV per atom and volumes by 1.5% on average. Its competing phases and elements may have used any of our builds. Put on one zero, their energies agreed within 0.13 meV per atom in nine of ten, but about one magnetic run in fifty ended in another state."}, "notes": ["A learned potential took the relaxation's first steps, and DFT finished it. No distortion of lower symmetry was looked for, except any that an order of spins or orbitals brings, so the crystal may be unstable against one.", "The values with spin–orbit coupling rest on a further run, with no atom moved. All the others leave it out.", "The hull is built from a list of measured and predicted phases of these elements, in the same method. Most of those were relaxed by a learned potential and then loosely by DFT, which in a few left the potential's cell as it was.", "In our tests the cohesive energies of 22 transition metals missed by 0.4 eV per atom on average, and a compound carries its elements' errors in proportion.", "The states at the Fermi level are averaged over about 0.1 eV.", "A label such as Pd1 counts that element's sites, in the structure's order.", "The formation energy is relative to fcc Ca, hcp Hf and fcc Pd (ferromagnetic in r²SCAN, unlike the real metal; the moments lower that metal by about 10 meV per Pd atom).", "Our list of phases has no other structure of this formula, so none was compared."], "structure": {"cell": {"a": 4.011, "c": 12.09}, "sites": [["Ca", "1a", 0, 0, 0], ["Hf", "2g", 0, 0, 0.3328], ["Pd", "1c", 0.5, 0.5, 0], ["Pd", "2e", 0, 0.5, 0.5], ["Pd", "2h", 0.5, 0.5, 0.3387], ["Pd", "4i", 0, 0.5, 0.1779]], "relaxed_in": "r²SCAN", "before_relaxation": {"source": "a calculated one from the Alexandria database", "space_group": "P4/mmm", "cell": {"a": 4.035, "c": 12.235}, "sites": [["Ca", "1a", 0, 0, 0], ["Hf", "2g", 0, 0, 0.3344], ["Pd", "1c", 0.5, 0.5, 0], ["Pd", "2e", 0, 0.5, 0.5], ["Pd", "2h", 0.5, 0.5, 0.3388], ["Pd", "4i", 0, 0.5, 0.1785]]}}, "values": {"formation_energy_eV_per_atom": -0.789, "energy_above_hull_meV_per_atom": 1, "cohesive_energy_eV_per_atom": 5.1, "band_gap_eV": 0.0, "states_at_fermi_level_per_eV_per_atom": 0.25, "unenhanced_sommerfeld_coefficient_mJ_per_K2_per_mol_of_atoms": 0.58, "density_g_per_cm3": 11.57, "volume_Å3_per_atom": 16.21, "magnetic_order": "none", "formation_energy_with_spin_orbit_eV_per_atom": -0.786, "band_gap_with_spin_orbit_eV": 0.0, "states_at_fermi_level_with_spin_orbit_per_eV_per_atom": 0.26, "dimensions_of_bonding": 3, "is_polar": false, "nearest_neighbours_Å": {"Hf–Pd": 2.74, "Pd–Pd": 2.79, "Ca–Pd": 2.84}, "neighbours": {"Ca": "12 Pd (4 at 2.84 and 8 at 2.94 Å) [cuboctahedron]", "Hf": "12 Pd (4 at 2.74, 4 at 2.84 and 4 at 2.85 Å) [cuboctahedron]", "Pd1": "4 Ca at 2.84 Å and 8 Pd at 2.94 Å [cuboctahedron]", "Pd2": "8 Pd (4 at 2.80 and 4 at 2.84 Å) and 4 Hf at 2.85 Å [cuboctahedron]", "Pd3": "8 Pd (4 at 2.79 and 4 at 2.80 Å) and 4 Hf at 2.84 Å [cuboctahedron]", "Pd4": "2 Hf at 2.74 Å, 8 Pd (2 at 2.79, 4 at 2.84 and 2 at 2.94 Å) and 2 Ca at 2.94 Å [cuboctahedron]"}, "lowest_mixture_of_other_formulas": [{"formula": "CaHf3Pd12", "space_group": "P4/mmm", "share_of_atoms": 0.889, "formation_energy_eV_per_atom": -0.818, "structure_is_by_analogy": true}, {"formula": "CaPd3", "space_group": "R-3m", "share_of_atoms": 0.111, "formation_energy_eV_per_atom": -0.571, "structure_is_by_analogy": true}], "energy_above_that_mixture_meV_per_atom": 1}, "notes_on_the_results": {"notes": ["The relaxed crystal is itself among the listed phases, one from Alexandria.", "No lower state came from starting with parallel spins."]}, "run_times": {"relaxation_and_ground_state": ["The learned potential PET-MAD, first guess at the structure, which DFT may not use (12 atoms): 17 s on 4 vCPUs (AMD EPYC).", "r²SCAN single point, 5 runs (12 atoms): from 12 s (243 k-points, light settings) to 21 s (243 k-points, spin-polarised, light settings) on 4 vCPUs (AMD EPYC), summing to 85 s.", "r²SCAN relaxation, 2 runs (12 atoms, 4 steps): 11 s (243 k-points) and 12 s (432 k-points) on 16 vCPUs (AMD EPYC).", "r²SCAN single point with band energies (12 atoms, 256 k-points, bands at 115 k-points): 13 s on 16 vCPUs (AMD EPYC).", "r²SCAN single point with density of states (12 atoms, 147 k-points, 1,176-point k-mesh for the density of states): 17 s on 16 vCPUs (AMD EPYC).", "r²SCAN+SOC single point with density of states (12 atoms, 147 k-points, 1,176-point k-mesh for the density of states): 53 s on 16 vCPUs (AMD EPYC).", "Together these used 35 vCPU-minutes."]}}